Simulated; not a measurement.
{"formula": "ScZrCu", "space_group": "I4mm", "property": "Bader charges", "method": {"name": "r²SCAN, with Bader's analysis of the density", "program": "our DFT code", "known_error": "In our tests on over 100 crystals, our DFT code's and VASP's mean charges of an element differed by 0.01 e in the median, and by about 0.3 e at most, in perchlorates, where our DFT code's match a calculation with all the electrons."}, "notes": ["A Bader charge is not an oxidation state: in a salt it's usually smaller, and in an alloy it also counts how the atoms share the space.", "Our own script averages the atoms' charges, and gives any maximum of the density on a bond between two like atoms of a non-metal or metalloid to those atoms.", "Electrons between the atoms, as in an electride, count as an atom's unless the density has a maximum there."], "caution": "The crystal's structure or ground state is in some doubt; see the notes after the results.", "values": {"mean_charges_e": {"Sc": 1.25, "Zr": 0.15, "Cu": -1.4}, "mean_basin_volumes_Å3": {"Sc": 13.1, "Zr": 23.3, "Cu": 21.5}}, "structure": {"cell": {"a": 3.182, "c": 11.454}, "sites": [["Sc", "2a", 0, 0, 0], ["Zr", "2a", 0, 0, 0.2997], ["Cu", "2a", 0, 0, 0.647]], "relaxed_in": "r²SCAN", "starting_structure": "a calculated one from the Open Quantum Materials Database"}, "ground_state": {"method": "r²SCAN", "program": "our DFT code", "energy_above_hull_meV_per_atom": 84, "magnetic_order": "ferromagnetic"}, "notes_on_the_results": {"notes": ["The remaining notes are on the crystal's structure and ground state.", "DFT often gives a metal weak moments that the real one lacks, so this one's may not be real."]}, "run_times": {"this_property": ["Our DFT code, r²SCAN single point with Bader charges (3 atoms, 3,888 k-points, spin-polarised): 2.9 min on 4 vCPUs (Intel Xeon)."]}}